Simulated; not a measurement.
{"material": "amorphous Tm₀.₈Nb₀.₂O₁.₇ on InP", "family": "amorphous insulators on silicon, germanium and other cubic channels", "design": {"channel": "InP", "host": "Tm", "guest": "Nb", "share": 0.2, "nitrogen": 0}, "what": "one periodic stack of amorphous Tm₀.₈Nb₀.₂O₁.₇ and InP(001), with two interfaces", "formula": "In48Nb10Tm40O97P40", "method": "A stack is periodic, with two abrupt interfaces on InP(001), and has no native oxide, interlayer, hydrogen or fixed charge. Both of the channel's faces end in In. The insulator has just enough extra anions to take the electrons of the faces' cut bonds. The insulator was melted and quenched between the faces by the learned potential PET-MAD, with every mass set to 25 u, under restraints that keep the channel whole, its back bonds free of anions, the anions apart and the film unpolarised. Then r²SCAN relaxed it for up to about eight steps at one k-point, with the channel's inner planes held, and lined up the two sides by the potentials at their atoms. The insulator's edges are medians over 6 cells of the glass alone, which PET-MAD quenched and r²SCAN relaxed. They are from PBE0 with 1/ε∞ of exact exchange, in one snapshot of PET-MAD's zero-point and 300 K vibrations. The channel's edges are HSE06's at r²SCAN's lattice, with the valence edge raised as spin–orbit coupling raises r²SCAN's. The code is our DFT code, but for the channel's lattice and spin–orbit shift and the glass's ε∞, which are VASP's.", "check_against_measurements": {"summary": "This method failed its check, against internal photoemission from one group on 12 channels and photoemission from seven groups on silicon. Between channels, a change in the insulator's conduction edge over the channel's valence edge was 0.68 eV off (root mean square), where 0.5 was allowed and predicting no change gives 0.70. A change of insulator was 0.69 eV off for electrons, against 0.64, and 0.87 for holes, against 0.92. Without silica, both were about twice as far off as predicting no change. Against internal photoemission, the conduction edges of insulators other than silica lay 0.5 eV too low on silicon, on average, and 0.5 eV too high on germanium. Barriers for holes were 0.7 eV too high on average, and Al₂O₃'s and HfO₂'s on silicon 0.9 to 2.3 eV too high. Nine of the alloy channels weren't compared, SiGe among them. The channel's gap, which the barrier for electrons subtracts, is unchecked, as are the density, the permittivity and the bonds.", "properties": {}}, "known_limit": "Where our DFT code holds a lanthanide's 4f shell in the core, it uses pslibrary's PAW files with an added f projector. That projector was set by agreement with VASP, so a repeat in VASP isn't wholly independent.", "caveats": ["The potential feels no long-range field, and it sets where the ions near the interface end up, and so the interface's dipole. Melting eight pairs again in r²SCAN moved their mean barriers by up to 0.7 eV, and the standard errors leave that out.", "A stack has a gap if r²SCAN gives it over 0.3 eV at its one k-point. The others are averaged in, and the mean is unsound if they are the majority.", "The learned potential treated Tm as Lu. DFT has Tm with its 4f shell in the core, so the edges leave out any 4f levels.", "By our own rule, a cell is partly crystallised if its cations' strongest Bragg peak is over half a perfect crystal's. Glassy ones have 0.15 to 0.4 of it, and some lie between.", "The hybrid's gaps of these glasses can miss those of real films by about 2 eV either way. Silica's is 9.9 eV against a measured 8.9 (Afanas'ev and Stesmans, 2000)."], "this_stack": {"electron_barrier_ev": 1.606, "hole_barrier_ev": 2.384, "r2scan_gap_at_one_k_point_ev": 1.714}, "mean_of_all_stacks": {"electron_barrier_ev": 2.134, "hole_barrier_ev": 1.851, "percent_with_a_gap": 100.0}, "partly_crystallised": false, "strongest_bragg_peak_of_the_cations": 0.203, "mean_atom_of_the_channel_faces": {"bonds_to_insulator_anions": 2.312, "bonds_to_insulator_cations": 0.062, "bonds_along_the_face": 0.0, "share_with_under_four_bonds": 0.0}, "largest_force_left_ev_angstrom": 0.616, "quench_ps": 14.1, "structure_from_learned_potential": {"lattice_angstrom": [[11.81, 0.0, 0.0], [0.0, 11.81, 0.0], [0.0, 0.0, 31.425]], "sites_fractional": [["In", 0.0132, 0.0089, 0.4595], ["In", 0.2151, 0.2262, 0.4712], ["In", 0.0007, 0.5005, 0.4551], ["In", 0.225, 0.7144, 0.4638], ["In", 0.4961, 0.9973, 0.4802], ["In", 0.7763, 0.2704, 0.4713], ["In", 0.5259, 0.4804, 0.4855], ["In", 0.7834, 0.7953, 0.4819], ["P", 0.1324, 0.367, 0.418], ["P", 0.3703, 0.1195, 0.4299], ["P", 0.1302, 0.869, 0.4182], ["P", 0.3884, 0.6165, 0.4271], ["P", 0.6255, 0.3711, 0.4248], ["P", 0.8742, 0.1317, 0.4194], ["P", 0.6295, 0.8819, 0.43], ["P", 0.8657, 0.6417, 0.423], ["In", 0.9995, 0.2494, 0.3729], ["In", 0.254, 0.0003, 0.3752], ["In", 0.9967, 0.7495, 0.3738], ["In", 0.2593, 0.5051, 0.3761], ["In", 0.4974, 0.2479, 0.378], ["In", 0.7476, 0.0006, 0.3767], ["In", 0.502, 0.7518, 0.3793], ["In", 0.748, 0.503, 0.377], ["P", 0.125, 0.125, 0.3288], ["P", 0.375, 0.375, 0.3288], ["P", 0.125, 0.625, 0.3288], ["P", 0.375, 0.875, 0.3288], ["P", 0.625, 0.125, 0.3288], ["P", 0.875, 0.375, 0.3288], ["P", 0.625, 0.625, 0.3288], ["P", 0.875, 0.875, 0.3288], ["In", 0.0, 0.0, 0.2819], ["In", 0.25, 0.25, 0.2819], ["In", 0.0, 0.5, 0.2819], ["In", 0.25, 0.75, 0.2819], ["In", 0.5, 0.0, 0.2819], ["In", 0.75, 0.25, 0.2819], ["In", 0.5, 0.5, 0.2819], ["In", 0.75, 0.75, 0.2819], ["P", 0.125, 0.375, 0.2349], ["P", 0.375, 0.125, 0.2349], ["P", 0.125, 0.875, 0.2349], ["P", 0.375, 0.625, 0.2349], ["P", 0.625, 0.375, 0.2349], ["P", 0.875, 0.125, 0.2349], ["P", 0.625, 0.875, 0.2349], ["P", 0.875, 0.625, 0.2349], ["In", 0.0, 0.25, 0.1879], ["In", 0.25, 0.0, 0.1879], ["In", 0.0, 0.75, 0.1879], ["In", 0.25, 0.5, 0.1879], ["In", 0.5, 0.25, 0.1879], ["In", 0.75, 0.0, 0.1879], ["In", 0.5, 0.75, 0.1879], ["In", 0.75, 0.5, 0.1879], ["P", 0.125, 0.125, 0.1409], ["P", 0.375, 0.375, 0.1409], ["P", 0.125, 0.625, 0.1409], ["P", 0.375, 0.875, 0.1409], ["P", 0.625, 0.125, 0.1409], ["P", 0.875, 0.375, 0.1409], ["P", 0.625, 0.625, 0.1409], ["P", 0.875, 0.875, 0.1409], ["In", 0.0021, 0.0009, 0.0931], ["In", 0.2468, 0.2511, 0.0923], ["In", 0.9987, 0.499, 0.092], ["In", 0.249, 0.7504, 0.0933], ["In", 0.4945, 0.004, 0.0968], ["In", 0.7479, 0.2549, 0.0938], ["In", 0.4965, 0.5068, 0.091], ["In", 0.7532, 0.7467, 0.096], ["P", 0.1227, 0.3718, 0.042], ["P", 0.3645, 0.1125, 0.0467], ["P", 0.126, 0.8754, 0.0442], ["P", 0.3795, 0.6409, 0.041], ["P", 0.6253, 0.3812, 0.0424], ["P", 0.8811, 0.1362, 0.0478], ["P", 0.6355, 0.888, 0.0561], ["P", 0.8659, 0.6231, 0.0464], ["In", 0.9733, 0.2707, 0.9918], ["In", 0.2878, 0.9551, 0.9933], ["In", 0.9986, 0.7439, 0.0008], ["In", 0.2296, 0.522, 0.0009], ["In", 0.5162, 0.2199, 0.0081], ["In", 0.7477, 0.0173, 0.0056], ["In", 0.5193, 0.7963, 0.001], ["In", 0.754, 0.4976, 0.9909], ["O", 0.715, 0.8867, 0.5377], ["O", 0.0376, 0.8949, 0.748], ["O", 0.2848, 0.464, 0.6073], ["O", 0.8037, 0.7698, 0.8516], ["O", 0.7683, 0.1674, 0.5234], ["O", 0.1988, 0.8857, 0.9429], ["O", 0.5427, 0.1668, 0.8793], ["O", 0.7443, 0.0391, 0.8777], ["O", 0.0044, 0.9816, 0.8748], ["O", 0.8545, 0.6825, 0.5301], ["O", 0.3813, 0.735, 0.9132], ["Tm", 0.3616, 0.1557, 0.5811], ["Tm", 0.7711, 0.5104, 0.5274], ["O", 0.5702, 0.3628, 0.6849], ["O", 0.0655, 0.3724, 0.5967], ["Tm", 0.3712, 0.6802, 0.7314], ["O", 0.2951, 0.5116, 0.9393], ["Tm", 0.1803, 0.6547, 0.8137], ["O", 0.5969, 0.8531, 0.8783], ["Tm", 0.8129, 0.1264, 0.653], ["O", 0.5931, 0.6811, 0.9613], ["O", 0.3803, 0.9286, 0.8603], ["O", 0.9199, 0.9081, 0.4993], ["Tm", 0.8674, 0.89, 0.7198], ["O", 0.5334, 0.5762, 0.7528], ["Tm", 0.9554, 0.5517, 0.9233], ["O", 0.3031, 0.5702, 0.8534], ["Tm", 0.2683, 0.3647, 0.7473], ["Tm", 0.5706, 0.952, 0.5778], ["O", 0.5359, 0.6177, 0.868], ["O", 0.3889, 0.5944, 0.6712], ["O", 0.1327, 0.574, 0.4906], ["Tm", 0.4406, 0.5183, 0.8159], ["Tm", 0.5351, 0.2136, 0.8105], ["O", 0.9123, 0.7268, 0.9434], ["O", 0.1911, 0.7988, 0.5193], ["O", 0.6875, 0.7189, 0.6888], ["O", 0.3996, 0.9966, 0.7362], ["O", 0.5558, 0.383, 0.8398], ["O", 0.3577, 0.3385, 0.8728], ["Tm", 0.7404, 0.7518, 0.9236], ["Tm", 0.796, 0.1423, 0.7624], ["O", 0.9095, 0.4255, 0.9714], ["O", 0.2154, 0.2252, 0.6215], ["O", 0.948, 0.164, 0.944], ["O", 0.6697, 0.2837, 0.765], ["O", 0.8562, 0.97, 0.7858], ["Tm", 0.0229, 0.9001, 0.8161], ["O", 0.0998, 0.5874, 0.881], ["Tm", 0.5741, 0.948, 0.7329], ["O", 0.6421, 0.3792, 0.5262], ["Tm", 0.0385, 0.7471, 0.553], ["O", 0.509, 0.0962, 0.5384], ["O", 0.1147, 0.5884, 0.5768], ["O", 0.1081, 0.6274, 0.9705], ["Tm", 0.2049, 0.4343, 0.881], ["Tm", 0.642, 0.2327, 0.569], ["O", 0.9413, 0.0139, 0.6805], ["O", 0.5934, 0.5375, 0.623], ["Tm", 0.4939, 0.6962, 0.5439], ["Nb", 0.9812, 0.5189, 0.6128], ["O", 0.995, 0.7955, 0.6779], ["O", 0.6288, 0.619, 0.5086], ["Nb", 0.5948, 0.4058, 0.7389], ["O", 0.9307, 0.2078, 0.8158], ["Tm", 0.0442, 0.947, 0.6306], ["Tm", 0.1826, 0.9795, 0.8862], ["O", 0.474, 0.8164, 0.6964], ["O", 0.9002, 0.4855, 0.666], ["Tm", 0.8426, 0.0194, 0.5507], ["Tm", 0.3323, 0.9407, 0.676], ["Nb", 0.9273, 0.3616, 0.8342], ["O", 0.7266, 0.0236, 0.7078], ["O", 0.397, 0.5405, 0.5272], ["O", 0.1975, 0.3481, 0.8143], ["O", 0.6056, 0.7742, 0.5947], ["O", 0.7167, 0.9076, 0.9556], ["Tm", 0.2306, 0.477, 0.5399], ["Tm", 0.5276, 0.6976, 0.6478], ["Tm", 0.4509, 0.4277, 0.6356], ["Tm", 0.2391, 0.6513, 0.6284], ["O", 0.1774, 0.8076, 0.8558], ["O", 0.1788, 0.163, 0.8759], ["Nb", 0.1903, 0.3682, 0.6452], ["Tm", 0.7314, 0.441, 0.6477], ["O", 0.2125, 0.0495, 0.5664], ["Tm", 0.3229, 0.9326, 0.7933], ["Tm", 0.4681, 0.5789, 0.9302], ["O", 0.8764, 0.5394, 0.8588], ["Nb", 0.6839, 0.6662, 0.7443], ["O", 0.9432, 0.4559, 0.7848], ["O", 0.7184, 0.5009, 0.7205], ["O", 0.2957, 0.5421, 0.7677], ["O", 0.6342, 0.1264, 0.9742], ["Tm", 0.7136, 0.9278, 0.827], ["Tm", 0.0685, 0.1407, 0.7084], ["Tm", 0.0952, 0.1911, 0.5658], ["Tm", 0.9989, 0.4738, 0.7197], ["O", 0.3216, 0.3646, 0.681], ["Tm", 0.2867, 0.8851, 0.5655], ["O", 0.2411, 0.7699, 0.6843], ["O", 0.0058, 0.7172, 0.8111], ["O", 0.4104, 0.9927, 0.6153], ["O", 0.7075, 0.0519, 0.601], ["Tm", 0.9023, 0.1223, 0.8843], ["O", 0.8369, 0.4733, 0.5883], ["O", 0.9351, 0.6678, 0.6086], ["O", 0.1721, 0.0146, 0.8134], ["O", 0.451, 0.9328, 0.9672], ["O", 0.2449, 0.2921, 0.5325], ["O", 0.6443, 0.8115, 0.7699], ["O", 0.7894, 0.3347, 0.8602], ["O", 0.7352, 0.2753, 0.6265], ["O", 0.8798, 0.4091, 0.4899], ["Tm", 0.1999, 0.7081, 0.9154], ["Nb", 0.106, 0.7709, 0.719], ["Tm", 0.7876, 0.7628, 0.5854], ["O", 0.4216, 0.7551, 0.8062], ["O", 0.8417, 0.7021, 0.7546], ["O", 0.4801, 0.2806, 0.5985], ["O", 0.2322, 0.7887, 0.7657], ["O", 0.6232, 0.0566, 0.7892], ["O", 0.4497, 0.8679, 0.526], ["O", 0.1816, 0.1887, 0.7577], ["O", 0.7602, 0.5617, 0.9279], ["O", 0.4496, 0.3596, 0.7664], ["Nb", 0.2176, 0.1849, 0.819], ["O", 0.1089, 0.3343, 0.7001], ["Nb", 0.8609, 0.6537, 0.8176], ["O", 0.3806, 0.7299, 0.5972], ["O", 0.076, 0.1398, 0.4983], ["Nb", 0.4811, 0.2995, 0.9035], ["O", 0.1115, 0.5243, 0.6584], ["O", 0.172, 0.0176, 0.6748], ["Tm", 0.597, 0.0174, 0.9211], ["O", 0.0251, 0.3727, 0.8801], ["O", 0.5678, 0.4251, 0.9238], ["O", 0.9607, 0.105, 0.5992], ["O", 0.0853, 0.625, 0.7393], ["Nb", 0.4552, 0.7872, 0.8639], ["O", 0.1541, 0.8137, 0.604], ["O", 0.7133, 0.5828, 0.804], ["O", 0.9218, 0.8775, 0.5859], ["O", 0.4197, 0.2508, 0.954], ["O", 0.3669, 0.1436, 0.8115], ["Tm", 0.6859, 0.4849, 0.8693], ["O", 0.8941, 0.2103, 0.7129]]}, "structure_after_r2scan": {"lattice_angstrom": [[11.81, 0.0, 0.0], [0.0, 11.81, 0.0], [0.0, 0.0, 31.425]], "sites_fractional": [["In", 0.012, 0.0058, 0.4592], ["In", 0.2126, 0.2198, 0.4727], ["In", 0.9996, 0.4971, 0.4572], ["In", 0.2236, 0.7084, 0.4649], ["In", 0.4953, 0.9901, 0.4818], ["In", 0.7701, 0.2654, 0.4727], ["In", 0.5242, 0.4694, 0.4864], ["In", 0.7802, 0.7854, 0.4819], ["P", 0.1333, 0.3657, 0.4198], ["P", 0.3693, 0.115, 0.4312], ["P", 0.1312, 0.8658, 0.419], ["P", 0.3886, 0.6133, 0.4282], ["P", 0.6237, 0.3677, 0.4247], ["P", 0.8739, 0.1314, 0.4199], ["P", 0.6283, 0.8787, 0.4304], ["P", 0.8665, 0.6375, 0.4233], ["In", 0.9996, 0.2495, 0.3737], ["In", 0.2528, 0.9987, 0.3756], ["In", 0.9961, 0.7487, 0.3743], ["In", 0.2589, 0.5044, 0.3767], ["In", 0.4949, 0.2448, 0.3783], ["In", 0.7469, 0.9994, 0.3774], ["In", 0.5007, 0.7507, 0.3799], ["In", 0.7472, 0.5012, 0.3774], ["P", 0.125, 0.125, 0.3288], ["P", 0.375, 0.375, 0.3288], ["P", 0.125, 0.625, 0.3288], ["P", 0.375, 0.875, 0.3288], ["P", 0.625, 0.125, 0.3288], ["P", 0.875, 0.375, 0.3288], ["P", 0.625, 0.625, 0.3288], ["P", 0.875, 0.875, 0.3288], ["In", 0.0, 0.0, 0.2819], ["In", 0.25, 0.25, 0.2819], ["In", 0.0, 0.5, 0.2819], ["In", 0.25, 0.75, 0.2819], ["In", 0.5, 0.0, 0.2819], ["In", 0.75, 0.25, 0.2819], ["In", 0.5, 0.5, 0.2819], ["In", 0.75, 0.75, 0.2819], ["P", 0.125, 0.375, 0.2349], ["P", 0.375, 0.125, 0.2349], ["P", 0.125, 0.875, 0.2349], ["P", 0.375, 0.625, 0.2349], ["P", 0.625, 0.375, 0.2349], ["P", 0.875, 0.125, 0.2349], ["P", 0.625, 0.875, 0.2349], ["P", 0.875, 0.625, 0.2349], ["In", 0.0, 0.25, 0.1879], ["In", 0.25, 0.0, 0.1879], ["In", 0.0, 0.75, 0.1879], ["In", 0.25, 0.5, 0.1879], ["In", 0.5, 0.25, 0.1879], ["In", 0.75, 0.0, 0.1879], ["In", 0.5, 0.75, 0.1879], ["In", 0.75, 0.5, 0.1879], ["P", 0.125, 0.125, 0.1409], ["P", 0.375, 0.375, 0.1409], ["P", 0.125, 0.625, 0.1409], ["P", 0.375, 0.875, 0.1409], ["P", 0.625, 0.125, 0.1409], ["P", 0.875, 0.375, 0.1409], ["P", 0.625, 0.625, 0.1409], ["P", 0.875, 0.875, 0.1409], ["In", 0.0021, 0.9997, 0.094], ["In", 0.2476, 0.2494, 0.0918], ["In", 0.9967, 0.4988, 0.0911], ["In", 0.2481, 0.7513, 0.0939], ["In", 0.5032, 0.9953, 0.0947], ["In", 0.7435, 0.2573, 0.0945], ["In", 0.4969, 0.5049, 0.0915], ["In", 0.7497, 0.7507, 0.0939], ["P", 0.1173, 0.3653, 0.041], ["P", 0.3657, 0.1071, 0.0465], ["P", 0.1256, 0.8769, 0.0444], ["P", 0.3789, 0.6407, 0.0424], ["P", 0.6235, 0.3788, 0.0415], ["P", 0.8737, 0.1323, 0.0504], ["P", 0.6471, 0.8951, 0.0495], ["P", 0.8627, 0.621, 0.0448], ["In", 0.9491, 0.2664, 0.9937], ["In", 0.2947, 0.9456, 0.9955], ["In", 0.9999, 0.7444, 0.0012], ["In", 0.2252, 0.5224, 0.0047], ["In", 0.5154, 0.2144, 0.0072], ["In", 0.7659, 0.0393, 0.9902], ["In", 0.5262, 0.7804, 0.0005], ["In", 0.7401, 0.5048, 0.9876], ["O", 0.7141, 0.8765, 0.5377], ["O", 0.0509, 0.9054, 0.7494], ["O", 0.2784, 0.4548, 0.6113], ["O", 0.8188, 0.7462, 0.8515], ["O", 0.7625, 0.1577, 0.5233], ["O", 0.2087, 0.8698, 0.9459], ["O", 0.5244, 0.1475, 0.8811], ["O", 0.7324, 0.0242, 0.8729], ["O", 0.0067, 0.9931, 0.8761], ["O", 0.8563, 0.6734, 0.5304], ["O", 0.4044, 0.7182, 0.9216], ["Tm", 0.3545, 0.1454, 0.5837], ["Tm", 0.7689, 0.5015, 0.5285], ["O", 0.5644, 0.3445, 0.6861], ["O", 0.0605, 0.3661, 0.5989], ["Tm", 0.3777, 0.6632, 0.7365], ["O", 0.2901, 0.5114, 0.943], ["Tm", 0.1799, 0.6407, 0.8169], ["O", 0.5994, 0.8235, 0.8787], ["Tm", 0.8204, 0.1033, 0.6531], ["O", 0.6069, 0.6503, 0.9664], ["O", 0.3767, 0.8933, 0.865], ["O", 0.9124, 0.904, 0.4959], ["Tm", 0.87, 0.8674, 0.7228], ["O", 0.5435, 0.549, 0.7559], ["Tm", 0.962, 0.5545, 0.9264], ["O", 0.3284, 0.6127, 0.8567], ["Tm", 0.261, 0.3576, 0.7512], ["Tm", 0.5705, 0.9397, 0.5784], ["O", 0.5471, 0.5909, 0.8697], ["O", 0.3872, 0.5805, 0.6751], ["O", 0.1274, 0.5736, 0.4944], ["Tm", 0.4412, 0.4836, 0.8233], ["Tm", 0.5436, 0.1841, 0.8123], ["O", 0.9164, 0.7288, 0.943], ["O", 0.1915, 0.7942, 0.52], ["O", 0.6873, 0.6656, 0.6869], ["O", 0.4069, 0.9803, 0.7357], ["O", 0.5745, 0.3494, 0.8443], ["O", 0.3976, 0.3988, 0.8849], ["Tm", 0.7438, 0.7436, 0.9223], ["Tm", 0.7979, 0.1171, 0.7638], ["O", 0.9043, 0.421, 0.9697], ["O", 0.2082, 0.2205, 0.6245], ["O", 0.8867, 0.1433, 0.9507], ["O", 0.6686, 0.2511, 0.765], ["O", 0.8597, 0.9496, 0.7881], ["Tm", 0.0243, 0.8914, 0.8205], ["O", 0.1166, 0.559, 0.8817], ["Tm", 0.5813, 0.9201, 0.7336], ["O", 0.6416, 0.367, 0.5266], ["Tm", 0.0409, 0.7321, 0.5528], ["O", 0.5042, 0.0861, 0.5403], ["O", 0.1126, 0.5784, 0.579], ["O", 0.1067, 0.6246, 0.9708], ["Tm", 0.2139, 0.4091, 0.8887], ["Tm", 0.6405, 0.2203, 0.5712], ["O", 0.943, 0.969, 0.6749], ["O", 0.5847, 0.5154, 0.6222], ["Tm", 0.4924, 0.6843, 0.5444], ["Nb", 0.9767, 0.5115, 0.615], ["O", 0.9886, 0.7387, 0.6969], ["O", 0.627, 0.6089, 0.5083], ["Nb", 0.5918, 0.3768, 0.7408], ["O", 0.9235, 0.1925, 0.8127], ["Tm", 0.0594, 0.9523, 0.6232], ["Tm", 0.1849, 0.9653, 0.8898], ["O", 0.4802, 0.7945, 0.6978], ["O", 0.8981, 0.4697, 0.6667], ["Tm", 0.8424, 0.0097, 0.5488], ["Tm", 0.34, 0.9242, 0.6771], ["Nb", 0.9405, 0.342, 0.8343], ["O", 0.7307, 0.9972, 0.7078], ["O", 0.3942, 0.5274, 0.5281], ["O", 0.2495, 0.3335, 0.8238], ["O", 0.606, 0.7611, 0.5955], ["O", 0.7144, 0.9041, 0.952], ["Tm", 0.2281, 0.4662, 0.5438], ["Tm", 0.527, 0.6763, 0.6478], ["Tm", 0.4426, 0.4106, 0.6381], ["Tm", 0.2361, 0.6404, 0.6322], ["O", 0.1546, 0.7946, 0.8617], ["O", 0.2176, 0.1509, 0.8817], ["Nb", 0.1798, 0.3607, 0.6519], ["Tm", 0.7282, 0.4253, 0.6494], ["O", 0.1954, 0.0341, 0.5752], ["Tm", 0.3418, 0.9234, 0.7966], ["Tm", 0.4708, 0.5518, 0.9313], ["O", 0.896, 0.5143, 0.8598], ["Nb", 0.6939, 0.6266, 0.7435], ["O", 0.9696, 0.4468, 0.7884], ["O", 0.726, 0.4613, 0.725], ["O", 0.31, 0.5268, 0.7764], ["O", 0.6215, 0.126, 0.9661], ["Tm", 0.714, 0.8956, 0.8266], ["Tm", 0.0715, 0.0804, 0.7213], ["Tm", 0.0896, 0.1912, 0.5684], ["Tm", 0.9937, 0.5038, 0.7216], ["O", 0.3159, 0.3504, 0.685], ["Tm", 0.288, 0.8725, 0.5678], ["O", 0.2445, 0.7611, 0.6888], ["O", 0.0067, 0.7115, 0.8029], ["O", 0.4086, 0.9792, 0.6151], ["O", 0.7089, 0.038, 0.6007], ["Tm", 0.8793, 0.1173, 0.8842], ["O", 0.8311, 0.4687, 0.59], ["O", 0.9346, 0.6624, 0.6112], ["O", 0.1812, 0.0021, 0.8174], ["O", 0.455, 0.921, 0.9679], ["O", 0.2443, 0.279, 0.5352], ["O", 0.6895, 0.7872, 0.7623], ["O", 0.8091, 0.3122, 0.8666], ["O", 0.7378, 0.2581, 0.6288], ["O", 0.8788, 0.4022, 0.4906], ["Tm", 0.2182, 0.6937, 0.9171], ["Nb", 0.1191, 0.7623, 0.7269], ["Tm", 0.791, 0.7557, 0.5858], ["O", 0.458, 0.7649, 0.8016], ["O", 0.8572, 0.6325, 0.752], ["O", 0.4766, 0.2633, 0.6011], ["O", 0.2424, 0.7793, 0.774], ["O", 0.6197, 0.0224, 0.7901], ["O", 0.449, 0.8571, 0.5268], ["O", 0.1759, 0.1875, 0.7646], ["O", 0.7738, 0.5609, 0.9245], ["O", 0.4526, 0.335, 0.7711], ["Nb", 0.2338, 0.1667, 0.8229], ["O", 0.1072, 0.351, 0.7073], ["Nb", 0.8735, 0.625, 0.817], ["O", 0.379, 0.7161, 0.5986], ["O", 0.0753, 0.1331, 0.5004], ["Nb", 0.5049, 0.2928, 0.9061], ["O", 0.105, 0.524, 0.6602], ["O", 0.1778, 0.0, 0.6768], ["Tm", 0.5776, 0.9938, 0.9196], ["O", 0.0479, 0.3265, 0.876], ["O", 0.6046, 0.4036, 0.9293], ["O", 0.955, 0.0989, 0.5988], ["O", 0.1285, 0.6103, 0.745], ["Nb", 0.4569, 0.7515, 0.8635], ["O", 0.1557, 0.8006, 0.606], ["O", 0.7233, 0.5628, 0.8084], ["O", 0.9304, 0.869, 0.5828], ["O", 0.4195, 0.2664, 0.9538], ["O", 0.3771, 0.1142, 0.8109], ["Tm", 0.7035, 0.4659, 0.8712], ["O", 0.9069, 0.1604, 0.7152]]}, "definitions": "The barrier for holes is the channel's valence edge less the insulator's, and that for electrons is the insulator's conduction edge less the channel's. By our own rule, the glass's valence edge passes over one filled level for every 20 anions, which in oxides usually puts it 0.2 to 0.7 eV under the highest, and with nitrogen can put it further. Its conduction edge passes over up to as many empty levels that are spread over fewer than ten atoms.", "run_times": ["r²SCAN and HSE06 on the channel's crystal in our DFT code (8 atoms): 28 s on 16 vCPUs (AMD EPYC).", "melt, quench and vibrations of the glass with PET-MAD, 6 runs (97 atoms): 1,325 to 2,399 s each on 4 vCPUs (AMD EPYC, Intel Xeon).", "r²SCAN relaxation of the glass in our DFT code, 6 runs (97 atoms): 447 to 767 s each on 16 vCPUs (AMD EPYC, Intel Xeon).", "levels of the glass in our DFT code, once with HSE06 and twice with dielectric-dependent PBE0, 6 runs (97 atoms): 225 to 471 s each on 16 vCPUs (AMD EPYC, Intel Xeon).", "melt and quench of the insulator on the channel with PET-MAD, 10 runs (235 atoms): 542 to 2,800 s each on 16 vCPUs (AMD EPYC, Intel Xeon).", "r²SCAN relaxation of the stack in our DFT code, 10 runs (235 atoms): 263 to 876 s each on 16 vCPUs (AMD EPYC, Intel Xeon)."]}